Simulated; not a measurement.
{"formula": "GaS", "space_group": "P-6m2", "property": "band gap under pressure", "method": {"name": "r²SCAN+rVV10, from cells of slightly less and more volume with the shape and atoms relaxed, at 0 K", "program": "dft", "known_error": "In our tests of r²SCAN on nine mostly stiff crystals without moments, the gap's dE/d ln V was on average 1.0 eV from the measured one and its dE/dP 7 meV per GPa, though a soft crystal's error per GPa can be many times that."}, "notes": ["Its molecules, chains or layers are only weakly bound to one another, so the modulus, and any slope per GPa, is rough.", "The remaining notes are on the crystal's structure and ground state.", "The gap in r²SCAN+rVV10 is typically 20 to 30% too narrow, by our tests."], "structure": {"cell": {"a": 3.58, "c": 15.522}, "sites": [["Ga", "2g", 0, 0, 0.0785], ["Ga", "2h", "1/3", "2/3", 0.4215], ["S", "2g", 0, 0, 0.3525], ["S", "2i", "2/3", "1/3", 0.1475]], "relaxed_in": "r²SCAN+rVV10", "starting_structure": "a calculated one from the Alexandria database"}, "values": {"gap_slope_with_pressure_meV_per_GPa": -168, "gap_slope_with_log_volume_eV": 4.8, "least_direct_gap_slope_with_log_volume_eV": 1.11, "hydrostatic_bulk_modulus_GPa": 28.6}, "measured": ["Measured on GaS (P63/mmc): bulk modulus 37 GPa."], "ground_state": {"method": "r²SCAN+rVV10", "program": "dft", "energy_above_hull_meV_per_atom": 0, "band_gap_eV": 1.91, "magnetic_order": "none"}, "notes_on_the_results": {"notes": ["With 2% less and more volume (steps of 0.02 in ln V), and the shape and atoms relaxed, the pressure changes by +0.65 and −0.50 GPa, which is a bulk modulus of 28.6 GPa. Each 1% of volume changes a by 0.13% and c by 0.74%.", "The r²SCAN+rVV10 gap changes by −100 meV when squeezed and by +92 meV when stretched, so dE/d ln V is 4.80 eV and dE/dP is −167.7 meV per GPa.", "The least direct gap changes by −23 meV when squeezed and by +21 meV when stretched, so its dE/d ln V is 1.11 eV and its dE/dP is −38.9 meV per GPa."]}, "run_times": {"this_property": ["r²SCAN+rVV10 relaxation in a fixed cell, 7 runs (8 atoms, 363 k-points): from 4 s (1 step) to 12 s (3 steps) on 16 vCPUs (AMD EPYC), summing to 64 s.", "r²SCAN+rVV10 single point with band energies, 3 runs (8 atoms, 98 k-points, bands at 26 k-points): 8 to 15 s each on 4 vCPUs (AMD EPYC), summing to 32 s.", "Together these used 19 vCPU-minutes."]}}